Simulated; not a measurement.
{"formula": "La4Ir3", "space_group": "C2/m", "property": "Mössbauer parameters", "of": {"nucleus": "193Ir"}, "method": {"name": "r²SCAN", "program": "dft", "known_error": "These runs use's own PAW data, which differ from the ground state's."}, "notes": ["Spin–orbit coupling is left out, which can move the gradients at and beside Ir. In our tests it moved some heavy elements' by next to nothing, and Bi's in Bi₂Se₃ by over half."], "structure": {"cell": {"a": 14.397, "b": 4.393, "c": 7.401, "beta": 120.89}, "sites": [["La", "4i", 0.1365, 0, 0.8001], ["La", "4i", 0.3768, 0, 0.7069], ["Ir", "2a", 0, 0, 0], ["Ir", "4i", 0.2407, 0, 0.2404]], "relaxed_in": "r²SCAN", "starting_structure": "a calculated one from the Alexandria database"}, "values": {"sites": {"Ir1": {"isomer_shift_mm_per_s": 2.16, "quadrupole_splitting_mm_per_s": -4.34, "Vzz_1e21_V_per_m2": -27.5, "asymmetry": 0.37, "Vzz_axis": "towards a neighbouring Ir"}, "Ir2": {"isomer_shift_mm_per_s": 3.08, "quadrupole_splitting_mm_per_s": -4.3, "Vzz_1e21_V_per_m2": -27.8, "asymmetry": 0.1, "Vzz_axis": "towards a neighbouring Ir"}}, "mean_isomer_shift_mm_per_s": 2.77}, "ground_state": {"method": "r²SCAN", "program": "dft", "energy_above_hull_meV_per_atom": 19, "magnetic_order": "none"}, "notes_on_the_results": {"notes": ["The parameters are for atoms at rest. Velocities are for the γ ray of 73 keV. The splitting has the sign of eQVzz, for the ground level's tabulated quadrupole moment Q of +751 mb (Stone, IAEA, INDC(NDS)-0833, 2021). A site's number counts its element's sites in the structure's order.", "By Löwdin's projections in the DFT code, Ir1's d orbitals hold 8.15 electrons, and dxy + dx²−y² − (dxz + dyz)/2 − dz² is +0.09, with z along the axis of Vzz; Ir2's d orbitals hold 8.14 electrons, and dxy + dx²−y² − (dxz + dyz)/2 − dz² is +0.05, with z along the axis of Vzz. These counts move charge from anions to cations, so they compare only between sites with like neighbours, and to about 0.03 electron. A positive imbalance makes Vzz more positive, but uneven p orbitals, which aren't counted, often outweigh it.", "The isomer shift is against Ir metal, from the density at the nucleus by a straight line that is fitted to the measured shifts of 7 sites. So few sites make the known error itself unsure, and five of them are complex ions, which we calculated in salts of our own choice.", "The remaining notes are on the crystal's structure and ground state.", "The crystal lies 19 meV per atom above another structure of this formula, one built by analogy with a form of La₄Rh₃, in space group I-43d."]}, "run_times": {"this_property": ["r²SCAN single point with electric field gradients (7 atoms, 2,304 k-points): 3.9 min on 16 vCPUs (Intel Xeon).", "r²SCAN single point with electric field gradients on a coarser k-mesh as a check (7 atoms, 960 k-points): 2.1 min on 4 vCPUs (Intel Xeon).", "r²SCAN single point (7 atoms, 480 k-points): 20 s on 16 vCPUs (Intel Xeon).", "Together these used 75 vCPU-minutes."]}}